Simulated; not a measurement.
{"formula": "KSrMnBr5", "space_group": "C2/c", "property": "Bader charges", "method": {"name": "r²SCAN+U+rVV10 (U = 1.7 eV on Mn), with Bader's analysis of the density", "program": "our DFT code", "known_error": "In our tests on over 100 crystals, our DFT code's and VASP's mean charges of an element differed by 0.01 e in the median, and by about 0.3 e at most, in perchlorates, where our DFT code's match a calculation with all the electrons."}, "notes": ["Sites are numbered by element in the order of the structure's list, and are given only where an element's atoms differ by 0.05 e or more.", "A Bader charge is not an oxidation state: in a salt it's usually smaller, and in an alloy it also counts how the atoms share the space.", "Our own script averages the atoms' charges, and gives any maximum of the density on a bond between two like atoms of a non-metal or metalloid to those atoms.", "The remaining notes are on the crystal's structure and ground state.", "In our tests on five chlorides and bromides, the gap in r²SCAN with a U was up to 1.5 eV too narrow.", "r²SCAN+U+rVV10 can choose the wrong magnetic order, or give one to a crystal that really has none."], "caution": "The crystal's structure or ground state is in some doubt; see the notes after the results.", "values": {"mean_charges_e": {"K": 0.87, "Sr": 1.59, "Mn": 1.32, "Br": -0.76}, "charges_of_unlike_sites_e": {"Br1": -0.8, "Br2": -0.74, "Br3": -0.75}, "mean_basin_volumes_Å3": {"K": 23.8, "Sr": 19.5, "Mn": 15.3, "Br": 45.0}}, "structure": {"cell": {"a": 9.45, "b": 12.79, "c": 10.339, "beta": 112.25}, "sites": [["K", "4e", 0, 0.3571, 0.25], ["Sr", "4a", 0, 0, 0], ["Mn", "4e", 0, 0.6817, 0.25], ["Br", "4e", 0, 0.1075, 0.25], ["Br", "8f", 0.1387, 0.2075, 0.6361], ["Br", "8f", 0.1678, 0.4344, 0.9466]], "relaxed_in": "r²SCAN+U+rVV10 (U = 1.7 eV on Mn)", "starting_structure": "a calculated one from the Alexandria database"}, "ground_state": {"method": "r²SCAN+U+rVV10", "program": "our DFT code", "energy_above_hull_meV_per_atom": 80, "magnetic_order": "ferromagnetic", "kind_of_order_is_decided_in_this_method": false}, "notes_on_the_results": {"notes": ["The remaining notes are on the crystal's structure and ground state.", "The magnetic order is undecided, since the lowest states are too close to rank with confidence.", "The gap depends on the order: in r²SCAN+U+rVV10 and on the same k-points, another state, with opposed spins and no net moment, has a gap that is 0.26 eV wider."]}, "run_times": {"this_property": ["Our DFT code, r²SCAN+U+rVV10 single point with Bader charges (16 atoms, 84 k-points, spin-polarised): 32 s on 16 vCPUs (AMD EPYC)."]}}